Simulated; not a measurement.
{"formula": "Y2TiIr2", "space_group": "C2/c", "property": "electric field gradients and quadrupole couplings", "method": {"name": "r²SCAN", "program": "dft", "known_error": "These runs use's own PAW data, which differ from the ground state's."}, "notes": ["The gradients are for atoms at rest. Vzz is the tensor's principal value of largest size. A coupling is the size of eQVzz/h, for the isotope's tabulated quadrupole moment Q (Stone, IAEA, INDC(NDS)-0833, 2021).", "Spin–orbit coupling is left out, which can move the gradients at and beside Ir. In our tests it moved some heavy elements' by next to nothing, and Bi's in Bi₂Se₃ by over half."], "caution": "Some of these results are doubtful; see the notes after them.", "structure": {"cell": {"a": 10.052, "b": 5.658, "c": 7.596, "beta": 102.42}, "sites": [["Y", "8f", 0.1464, 0.1332, 0.1456], ["Ti", "4e", 0, 0.6039, 0.25], ["Ir", "8f", 0.1338, 0.3576, 0.5003]], "relaxed_in": "r²SCAN", "starting_structure": "a calculated one from the Alexandria database"}, "values": {"sites": {"Y": {"Vzz_1e21_V_per_m2": 5.72, "asymmetry": 0.94}, "Ti": {"Vzz_1e21_V_per_m2": -5.35, "asymmetry": 0.5, "isotope": "49Ti", "quadrupole_coupling_size_MHz": 31.9, "highest_NQR_line_MHz": 6.66}, "Ir": {"Vzz_1e21_V_per_m2": -23.6, "asymmetry": 0.62, "Vzz_axis": "towards a neighbouring Ir", "isotope": "191Ir", "quadrupole_coupling_size_MHz": 466, "highest_NQR_line_MHz": 248}}}, "ground_state": {"method": "r²SCAN", "program": "dft", "energy_above_hull_meV_per_atom": 25, "magnetic_order": "none"}, "notes_on_the_results": {"notes": ["By Löwdin's projections in the DFT code, Ir's d orbitals hold 8.09 electrons, and dxy + dx²−y² − (dxz + dyz)/2 − dz² is +0.11, with z along the axis of Vzz. These counts move charge from anions to cations, so they compare only between sites with like neighbours, and to about 0.03 electron. A positive imbalance makes Vzz more positive, but uneven p orbitals, which aren't counted, often outweigh it.", "The gradient at Ir is less sure than the known error says.", "At Y and Ti, a coarser mesh of k-points may change the gradient by up to a quarter, or by 0.04 × 10²¹ V/m² where it is small.", "Where the asymmetry is near 1, Vzz's sign and axis say little."]}, "run_times": {"this_property": ["r²SCAN single point with electric field gradients (10 atoms, 2,025 k-points): 2.5 min on 16 vCPUs (Intel Xeon).", "r²SCAN single point with electric field gradients on a coarser k-mesh as a check (10 atoms, 968 k-points): 2.8 min on 4 vCPUs (Intel Xeon).", "r²SCAN single point (10 atoms, 450 k-points): 18 s on 16 vCPUs (AMD EPYC).", "Together these used 56 vCPU-minutes."]}}